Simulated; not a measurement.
{"formula": "Sr5Ga2Bi", "space_group": "I4/mcm", "property": "Bader charges", "method": {"name": "r²SCAN, with Bader's analysis of the density", "program": "our DFT code", "known_error": "In our tests on over 100 crystals, our DFT code's and VASP's mean charges of an element differed by 0.01 e in the median, and by about 0.3 e at most, in perchlorates, where our DFT code's match a calculation with all the electrons."}, "notes": ["A Bader charge is not an oxidation state: in a salt it's usually smaller, and in an alloy it also counts how the atoms share the space.", "Our own script averages the atoms' charges, and gives any maximum of the density on a bond between two like atoms of a non-metal or metalloid to those atoms.", "Electrons between the atoms, as in an electride, count as an atom's unless the density has a maximum there.", "The values leave out spin–orbit coupling."], "caution": "The crystal's structure or ground state is in some doubt; see the notes after the results.", "structure": {"cell": {"a": 8.565, "c": 15.651}, "sites": [["Sr", "4c", 0, 0, 0], ["Sr", "16l", 0.1747, 0.6747, 0.1386], ["Ga", "8h", 0.3924, 0.8924, 0], ["Bi", "4a", 0, 0, 0.25]], "relaxed_in": "r²SCAN", "starting_structure": "a calculated one from the Alexandria database"}, "values": {"mean_charges_e": {"Sr": 1.22, "Ga": -1.87, "Bi": -2.25}, "mean_basin_volumes_Å3": {"Sr": 25.1, "Ga": 45.5, "Bi": 66.6}, "electrons_outside_the_atoms_per_formula_unit": 0.13}, "ground_state": {"method": "r²SCAN", "program": "our DFT code", "energy_above_hull_meV_per_atom": 0, "magnetic_order": "ferromagnetic", "kind_of_order_is_decided_in_this_method": false}, "notes_on_the_results": {"notes": ["The density has maxima away from the nuclei, whose 0.13 electrons per formula unit belong to no atom.", "The remaining notes are on the crystal's structure and ground state.", "DFT often gives a metal weak moments that the real one lacks, so this one's may not be real."]}, "run_times": {"this_property": ["Our DFT code, r²SCAN single point with Bader charges (16 atoms, 200 k-points, spin-polarised): 63 s on 16 vCPUs (AMD EPYC)."]}}